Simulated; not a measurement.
{"formula": "TiNb2Te4", "space_group": "C2/m", "property": "Bader charges", "method": {"name": "r²SCAN, with Bader's analysis of the density", "program": "our DFT code", "known_error": "In our tests on over 100 crystals, our DFT code's and VASP's mean charges of an element differed by 0.01 e in the median, and by about 0.3 e at most, in perchlorates, where our DFT code's match a calculation with all the electrons."}, "notes": ["Sites are numbered by element in the order of the structure's list, and are given only where an element's atoms differ by 0.05 e or more.", "A Bader charge is not an oxidation state: in a salt it's usually smaller, and in an alloy it also counts how the atoms share the space.", "Our own script averages the atoms' charges, and gives any maximum of the density on a bond between two like atoms of a non-metal or metalloid to those atoms.", "Electrons between the atoms, as in an electride, count as an atom's unless the density has a maximum there.", "The values leave out spin–orbit coupling.", "The remaining notes are on the crystal's structure and ground state.", "r²SCAN can give a metal moments that are too large, or that the real one lacks, and can choose the wrong order."], "caution": "The crystal's structure or ground state is in some doubt; see the notes after the results.", "values": {"mean_charges_e": {"Ti": 1.34, "Nb": 1.03, "Te": -0.85}, "charges_of_unlike_sites_e": {"Te1": -0.77, "Te2": -0.92}, "mean_basin_volumes_Å3": {"Ti": 12.3, "Nb": 16.3, "Te": 31.9}}, "structure": {"cell": {"a": 15.021, "b": 3.722, "c": 6.815, "beta": 114.99}, "sites": [["Ti", "2a", 0, 0, 0], ["Nb", "4i", 0.2557, 0, 0.3291], ["Te", "4i", 0.1016, 0, 0.4476], ["Te", "4i", 0.3593, 0, 0.0224]], "relaxed_in": "r²SCAN", "starting_structure": "a calculated one from the Alexandria database"}, "ground_state": {"method": "r²SCAN", "program": "our DFT code", "energy_above_hull_meV_per_atom": 5, "magnetic_order": "ferromagnetic", "kind_of_order_is_decided_in_this_method": false}, "notes_on_the_results": {"notes": ["The remaining notes are on the crystal's structure and ground state.", "The magnetic order is undecided, since the lowest states are too close to rank with confidence."]}, "run_times": {"this_property": ["Our DFT code, r²SCAN single point with Bader charges (7 atoms, 640 k-points, spin-polarised): 38 s on 16 vCPUs (AMD EPYC)."]}}